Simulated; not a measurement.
{"fragment": "SiH2Cl", "formula": "SiH2Cl", "covered_by": "CH3O*, 12 in the cell, or 7.8 a nm²", "face": "NbSi₂(10-12)", "about": "Part of a network of reactions for the thermal atomic layer deposition of NbSi2 on itself. The slab was cut from the crystal at rev-vdW-DF2's lattice (a = 4.810, c = 6.607 Å), and is 7.6 Å thick, with its lowest 52% of atoms held and Si outermost. In rev-vdW-DF2 it had the lowest surface energy, by only 1 to 3%, of 24 endings of 6 low-index faces that aren't polar, each in its smallest cell, at chemical potentials midway between those of the film's equilibria with its two neighbouring solids. In rev-vdW-DF2's tests of this slab with Cl, CO and an adatom, a finer k-mesh than the energies' moved an energy of adsorption by up to 0.006 eV (0.5%), a wider cell (where the site was the same) by 0.01 eV (1.0%), and more held layers by 0.03 eV (2.5%), where the percentages are of those energies' mean size.", "method": "Plane-wave PAW DFT in our DFT code. rev-vdW-DF2 made the structures and vibrations, from starts that learned potentials proposed, and r²SCAN+rVV10, optB88-vdW and RPBE are single points on those structures. optB88-vdW is close kin to rev-vdW-DF2, so their agreement shows little. RPBE has no dispersion, so it binds large fragments too weakly, to the slab and to each other. A star marks what is adsorbed. Energies are electronic, with no zero-point energy unless they say so. PET-MAD ran with D3 dispersion. The slab is Nb27Si60, with its lowest 45 atoms held, in a cell of 1.53 nm² by 25 Å, with a dipole correction. Its k-mesh is 2×2 shifted for structures and 3×3 shifted for energies, which are extrapolated from a Gaussian smearing of 0.2 eV. Each energy had a search for lower electronic states. rev-vdW-DF2's also tested for a magnet, and the other methods have spin only where it found one. In a bond or a structure the slab's atoms are marked (s) and the layer's (l), and z is from the slab's highest atom under the layer alone. Atoms count as bonded within 1.22 times the sum of their covalent radii plus 0.1 Å, and hollows of different stacking aren't told apart. Wavenumbers are with the slab held still, so by the reduced mass the stretch of a bond to one of its atoms is too low, by up to about half where that atom is much the lighter. The layer is held still too, so the stretch of a heavy atom's bond to one of its light atoms can be several times too low. The layer's copies are spectators, and whatever the equation names is added to them. Every structure has that same count, which stay whole on the slab but are arranged anew, and its energy is taken against the layer alone, as its own search arranged it, which needn't be the lowest way. What is added can squeeze the spectators into the rest of a small cell, which can cost more than on a wide face at this coverage. Only a metal atom that is added, bare or in a complex, may bond to spectators, and not if one of its ligands is their like. Any other bond to one counts as another species, and so as another step. Whether such a layer would form, or last at a process's temperature, isn't tested here.", "the_layer_alone_in_rev-vdW-DF2": {"copies_by_their_bonds": {"O to 1 Nb and 1 Si": 9, "O to 1 Si": 3}, "it_rebuilds_the_face": "It moves atoms of the slab by up to about 1.1 Å."}, "known_errors": ["Against 9 binding energies of H, O and small molecules on Ru, Rh and Ir, derived from measurements, the mean absolute error was 0.33 eV (29% of the mean size) in rev-vdW-DF2, 0.49 (43%) in r²SCAN+rVV10, 0.33 (29%) in optB88-vdW and 0.29 (25%) in RPBE. In rev-vdW-DF2, all of them were too strong. RPBE's error is mostly that of NH₃ and two alkanes, which it binds too weakly or not at all. In rev-vdW-DF2, 7 differences between them of over 0.2 eV (0.61 on average) were 25% off, and 100% had the right sign. So rev-vdW-DF2 missed our pass mark (0.2 eV and 25%, with differences under 50% off and 85% right in sign). Trends between faces are barely tested. No measured case had a halogen, a precursor or a large ligand, or was on Mo or a compound.", "That check is of clean faces. Among spectators only two values were checked, water's binding among O on Ru and CO's barrier to burning among O on Rh (with 0.44 of a layer, against the measured 0.5), and the mean absolute error was 0.18 eV (20% of the mean size) in rev-vdW-DF2, 0.33 (37%) in r²SCAN+rVV10, 0.18 (21%) in optB88-vdW and 0.27 (30%) in RPBE. These are too few for a pass.", "A lower arrangement may exist. A fragment that is no step's reactant has seldom had such a start.", "Of 161 random states and tops on covered faces, a search twice as long from another seed found one lower by over 0.1 eV for 29 (18%), by 1.12 eV at most, and only a higher one for 25. It found one for 1 of the 2 that had none.", "In 14 random cases with no spin in the narrower cells, VASP's r²SCAN+rVV10 gave the saddles' heights over their two ends within 0.008 eV of this program's on average (1.0% of their mean size), and 0.04 eV at worst."], "search": "The learned potential PET-MAD relaxed 118 starts, and then 64 changes to the lowest. Some were set aside, as it broke up (11 starts); it bonded to a spectator (7 starts); a spectator rose out of contact with the slab (2 starts); one of the slab's atoms left its site (1 start). Another learned potential relaxed the lowest again. DFT relaxed 5 of the proposed structures.", "reaction": "SiH4(g) + HCl(g) → SiH2Cl* + 1.5 H2(g)", "its_energy_eV": {"covered": {"rev-vdW-DF2": -0.86, "r²SCAN+rVV10": -0.94, "optB88-vdW": -0.76, "RPBE": 0.42, "range": "1.36 eV, 183% of their mean size (0.18 eV without RPBE)", "signs": "differ, but only by RPBE's"}, "clean": {"rev-vdW-DF2": -1.79, "r²SCAN+rVV10": -1.85, "optB88-vdW": -1.6, "RPBE": -1.02}}, "rise_from_the_clean_face_eV": {"rev-vdW-DF2": 0.93, "r²SCAN+rVV10": 0.91, "optB88-vdW": 0.84, "RPBE": 1.44, "range": "0.60 eV, 58% of their mean size (0.09 eV without RPBE)", "signs": "agree"}, "in_rev-vdW-DF2": {"bonded": "Si to 2 Nb and 1 Si; H to 1 Nb", "bonded_on_the_clean_face": "Si to 2 Nb and 2 Si; H to 1 Nb (×2)", "bonds_to_the_slab_Å": {"Si1–Nb(s)": [2.62, 2.68], "Si1–Si(s)": [2.71], "H3–Nb(s)": [1.87]}, "own_bonds_Å": {"Si1–H2": 1.5, "Si1–H3": 1.67, "Si1–Cl4": 2.22}, "bader_charge_e": -0.58, "bader_charges_e": {"Si1": 1.36, "H2": -0.64, "H3": -0.58, "Cl4": -0.73}, "work_function_eV": {"the_layer_alone": 2.75, "with_it": 3.06}, "wavenumbers_cm-1": "102 137 148 203 279 359 510 678 829 1177 1576 2085", "to_the_nearest_spectators_Å": ["H2–H(l) 2.16", "Cl4–H(l) 2.51", "Cl4–H(l) 2.57"], "structure_Å": "Si1 0.00 0.00 0.19; H2 0.42 1.30 0.81; H3 1.52 -0.67 0.09; Cl4 0.01 -1.06 2.13; Nb(s) -1.49 0.03 -1.96; Nb(s) 1.50 -1.16 -1.71; Si(s) -0.84 -2.28 -1.01; H(l) -0.38 2.42 2.47; H(l) -1.85 -2.75 2.10; H(l) 1.92 0.63 2.42"}, "notes_on_the_results": {"doubts": ["SiH2Cl*, with the layer, moves an atom of the slab by about 1.05 Å, so it doesn't simply lie on the face as that was cut."]}, "run_times": ["a search for a fragment's layers with the learned potential PET-MAD (197 atoms): 9,747 s on 16 vCPUs (AMD EPYC).", "anneals by molecular dynamics, and relaxations with a learned potential, and not DFT (147 atoms): 68 s on one shared H100.", "relaxations with a learned potential, and not DFT, 2 runs (147 to 151 atoms): 2 s each on one shared H100.", "rev-vdW-DF2 relaxation of a slab in our DFT code, 10 runs (147 to 151 atoms): 134 to 739 s each on 16 vCPUs (AMD EPYC, Intel Xeon).", "rev-vdW-DF2 single point on a slab in our DFT code, with a search for lower electronic states, 3 runs (147 to 151 atoms): 52 to 472 s each on 16 vCPUs (AMD EPYC).", "a search for a fragment's poses with the learned potential PET-MAD (91 atoms): 195 s on 16 vCPUs (AMD EPYC).", "a search for a fragment's poses among spectators with the learned potential PET-MAD (151 atoms): 1,305 s on 16 vCPUs (AMD EPYC).", "r²SCAN+rVV10 single point on a slab in our DFT code, with a search for lower electronic states, 2 runs (147 to 151 atoms): 183 to 360 s each on 16 vCPUs (AMD EPYC).", "optB88-vdW single point on a slab in our DFT code, with a search for lower electronic states, 2 runs (147 to 151 atoms): 86 to 198 s each on 16 vCPUs (AMD EPYC, Intel Xeon).", "RPBE single point on a slab in our DFT code, with a search for lower electronic states, 2 runs (147 to 151 atoms): 70 to 147 s each on 16 vCPUs (AMD EPYC, Intel Xeon).", "rev-vdW-DF2 force constants of an adsorbate by finite differences in our DFT code (151 atoms): 431 s on 16 vCPUs (AMD EPYC)."]}